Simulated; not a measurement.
{"material": "amorphous Ga₈₀Sn₁₂Si₈ oxide", "family": "amorphous oxide semiconductors", "design": {"base": "Ga", "second": "Sn", "second_percent": 12, "third": "Si", "third_percent": 8, "fourth": null, "fourth_percent": 0}, "nominal_atomic_percent": {"Ga": 30.77, "O": 61.54, "Si": 3.08, "Sn": 4.62}, "method": "One cell of this glass, which learned potentials quenched from the melt and DFT then relaxed. One cell's values scatter about the glass's. Springs kept the hot anions from pairing. So fast a quench leaves more disorder than a real glass has, and the composition may really crystallise or unmix. VASP then calculated the cells in r²SCAN+rVV10 at one k-point, without spin. A cell counts as relaxed if no force is over 0.15 eV/Å. A learned potential proposes how the ions follow a strain or a field, and directions in which it slides are pinned. That can leave one cell's modulus a fifth too high. The moduli are Voigt's averages, an upper bound. Neighbours are counted within 1.32 times the cation's usual distance to its three nearest anions, and their means are over the cations. The mean bond length averages each kind of bond's median. The formation energy is from the elements' crystals and molecules, whose runs had their own cutoff and k-meshes, with no correction. The electrons' responses are plain r²SCAN's. The spectrum is of independent electrons on a finer mesh, with the empty bands raised by HSE06's shift. Tauc's line is fitted where α is 30,000 to 200,000 per cm, and no gap is given where it ends well below the cells' lowest transitions. The index is at 633 nm, from ε∞ in a finite field, with that spectrum's dispersion.", "check_against_measurements": {"summary": "Against measurements on dense films and bulk glasses of oxides and oxynitrides, this method's mean error, and its root-mean-square error in a change, were: density 1% low and 5% (45 cases); Young's modulus 18% low and 21% (29 cases); index 1% high and 3% (34 cases); dielectric constant κ 3% low and 37% (76 cases); Tauc gap 13% low and 23% (31 cases, and 1 with no value). Over amorphous materials of all sorts, they were 1% high and 2% for 50 bond lengths, and 1% high and 13% for 53 coordination numbers. No formation energy or thermal conductivity was compared.", "properties": {"density": {"bar": "met", "least_change_taken_as_resolved": "12%"}, "Young's modulus": {"bar": "missed, with an error in a change of 21% (23% among films), against a bar of 11% and 64% for predicting no change", "least_change_taken_as_resolved": "26%"}, "refractive index": {"bar": "missed, with an error in a change of 4.1% among films, against a bar of 3.5% and 19% for predicting no change", "least_change_taken_as_resolved": "7%"}, "dielectric constant κ": {"bar": "missed, with an error in a change of 37% (45% among films), against a bar of 15% and 90% for predicting no change", "least_change_taken_as_resolved": "57%"}, "mean bond length": {"bar": "missed, with an error in a change of 2.7% among films, against a bar of 2% and 22% for predicting no change", "least_change_taken_as_resolved": "4%"}, "mean coordination number": {"bar": "missed, with an error in a change of 13% (15% among films), against a bar of 10% and 69% for predicting no change", "least_change_taken_as_resolved": "17%"}}}, "atoms_in_the_cell": {"Ga": 30, "O": 59, "Si": 3, "Sn": 4}, "density_g_per_cm3": 5.214, "youngs_modulus_gpa": 129.299, "mean_coordination": 4.73, "mean_bond_length_angstrom": 1.895, "formation_energy_ev_per_atom": -2.061, "static_dielectric_constant": 10.908, "refractive_index": 1.881, "bulk_modulus_gpa": 108.395, "shear_modulus_gpa": 49.685, "electronic_dielectric_constant": 3.436, "hse06_gap_between_levels_at_gamma_ev": 3.587, "failures": [], "structure_from_the_learned_potential": {"cubic_cell_side_angstrom": 10.484, "positions_angstrom": {"Ga": [[8.03, 2.708, 8.868], [1.535, 9.544, 6.384], [9.729, 2.07, 3.915], [10.179, 0.328, 8.776], [6.97, 5.889, 1.711], [4.064, 8.831, 8.197], [8.874, 9.441, 0.532], [3.9, 6.414, 2.246], [8.703, 5.333, 4.42], [8.763, 0.259, 6.277], [7.667, 8.478, 8.444], [1.584, 0.306, 3.673], [9.353, 5.471, 7.52], [2.034, 5.683, 6.964], [0.861, 7.412, 1.198], [6.215, 6.139, 8.01], [3.063, 9.493, 0.233], [0.407, 4.297, 2.357], [6.05, 8.77, 1.027], [4.715, 3.782, 8.236], [0.778, 1.27, 0.868], [7.165, 0.422, 3.384], [2.917, 1.409, 8.541], [0.682, 7.786, 8.877], [3.858, 6.081, 9.753], [7.26, 3.184, 5.971], [9.315, 5.328, 10.388], [5.483, 5.848, 5.113], [2.992, 3.501, 0.723], [4.099, 0.837, 2.227]], "O": [[8.738, 10.051, 4.392], [6.716, 3.301, 7.741], [8.644, 4.639, 6.113], [2.45, 7.52, 2.493], [5.761, 7.933, 8.082], [7.437, 9.454, 6.794], [8.24, 1.928, 2.636], [8.703, 1.206, 8.058], [4.602, 5.356, 3.565], [9.678, 0.556, 0.156], [0.39, 6.475, 7.507], [7.816, 6.528, 3.266], [9.186, 3.988, 1.211], [0.353, 6.362, 10.189], [3.042, 5.219, 8.385], [3.254, 5.35, 0.867], [3.565, 3.031, 4.861], [7.497, 9.38, 2.159], [1.498, 4.073, 6.29], [4.7, 9.664, 6.544], [2.168, 8.432, 7.746], [9.216, 4.227, 8.9], [0.145, 0.886, 2.689], [7.411, 2.396, 0.049], [3.63, 2.861, 9.661], [5.189, 5.216, 6.785], [1.234, 1.216, 9.354], [9.687, 3.936, 3.725], [5.533, 7.063, 1.602], [7.984, 6.671, 7.971], [8.592, 1.9, 5.408], [6.081, 9.958, 4.53], [1.204, 3.146, 1.123], [3.413, 0.419, 3.939], [1.263, 9.141, 4.579], [5.903, 2.087, 5.128], [3.807, 2.762, 2.167], [4.214, 2.211, 7.418], [6.154, 7.501, 5.382], [10.364, 10.112, 6.978], [9.542, 8.853, 9.113], [9.856, 6.991, 4.733], [7.218, 9.166, 10.13], [1.781, 4.61, 3.71], [6.731, 4.434, 4.594], [5.472, 5.167, 9.411], [9.933, 8.55, 1.808], [2.642, 6.691, 5.549], [4.559, 9.701, 1.383], [2.369, 0.393, 1.411], [2.461, 0.62, 6.684], [3.911, 7.872, 9.913], [7.965, 6.436, 0.337], [5.817, 1.442, 2.595], [0.261, 6.141, 2.409], [1.419, 8.673, 10.439], [6.664, 4.06, 1.967], [1.103, 2.088, 4.592], [3.759, 10.36, 9.216]], "Si": [[6.079, 9.046, 5.848], [7.867, 2.999, 1.446], [1.98, 3.459, 4.891]], "Sn": [[5.268, 3.291, 3.49], [4.179, 1.141, 5.715], [8.835, 8.289, 3.464], [1.345, 6.857, 4.112]]}}, "structure_relaxed_by_dft": {"cubic_cell_side_angstrom": 10.461, "positions_angstrom": {"Ga": [[8.01, 2.688, 8.858], [1.542, 9.516, 6.353], [9.716, 2.065, 3.917], [10.153, 0.317, 8.759], [6.955, 5.879, 1.69], [4.065, 8.807, 8.184], [8.838, 9.426, 0.538], [3.883, 6.41, 2.241], [8.668, 5.322, 4.41], [8.746, 0.253, 6.266], [7.654, 8.452, 8.428], [1.591, 0.286, 3.598], [9.36, 5.436, 7.497], [2.053, 5.667, 6.948], [0.867, 7.41, 1.19], [6.227, 6.099, 8.01], [3.053, 9.477, 0.247], [0.402, 4.298, 2.355], [6.025, 8.751, 1.009], [4.719, 3.767, 8.23], [0.751, 1.279, 0.859], [7.155, 0.432, 3.37], [2.913, 1.407, 8.518], [0.687, 7.774, 8.845], [3.865, 6.07, 9.744], [7.243, 3.174, 5.962], [9.301, 5.325, 10.356], [5.436, 5.843, 5.109], [2.972, 3.503, 0.719], [4.095, 0.846, 2.227]], "O": [[8.728, 10.03, 4.386], [6.694, 3.3, 7.737], [8.618, 4.617, 6.101], [2.44, 7.529, 2.481], [5.749, 7.895, 8.066], [7.425, 9.422, 6.776], [8.216, 1.937, 2.642], [8.669, 1.185, 8.034], [4.57, 5.343, 3.557], [9.623, 0.576, 0.153], [0.405, 6.466, 7.466], [7.791, 6.52, 3.249], [9.144, 3.995, 1.215], [0.374, 6.347, 10.158], [3.041, 5.199, 8.382], [3.218, 5.348, 0.871], [3.567, 3.025, 4.858], [7.478, 9.357, 2.15], [1.483, 4.059, 6.277], [4.7, 9.644, 6.534], [2.187, 8.391, 7.712], [9.213, 4.194, 8.883], [0.111, 0.878, 2.671], [7.37, 2.381, 0.054], [3.633, 2.843, 9.647], [5.169, 5.197, 6.785], [1.231, 1.211, 9.341], [9.667, 3.932, 3.725], [5.512, 7.045, 1.588], [7.995, 6.644, 7.959], [8.58, 1.898, 5.406], [6.07, 9.939, 4.515], [1.183, 3.145, 1.112], [3.416, 0.403, 3.939], [1.265, 9.092, 4.543], [5.901, 2.07, 5.108], [3.778, 2.765, 2.173], [4.227, 2.194, 7.399], [6.162, 7.479, 5.361], [10.35, 10.066, 6.96], [9.515, 8.829, 9.103], [9.829, 6.973, 4.734], [7.179, 9.174, 10.092], [1.783, 4.61, 3.7], [6.699, 4.431, 4.588], [5.48, 5.146, 9.429], [9.919, 8.545, 1.816], [2.679, 6.663, 5.516], [4.542, 9.683, 1.4], [2.335, 0.388, 1.459], [2.454, 0.621, 6.672], [3.913, 7.866, 9.916], [7.958, 6.461, 0.326], [5.811, 1.46, 2.573], [0.253, 6.143, 2.408], [1.403, 8.686, 10.404], [6.626, 4.056, 1.96], [1.117, 2.075, 4.564], [3.754, 10.342, 9.205]], "Si": [[6.073, 9.022, 5.83], [7.831, 2.995, 1.447], [1.979, 3.451, 4.875]], "Sn": [[5.251, 3.292, 3.485], [4.18, 1.129, 5.701], [8.81, 8.271, 3.462], [1.344, 6.859, 4.108]]}}, "run_times": ["melt and quench on the learned potential PET-MAD-S 1.6 (with VASP's single points, to correct its pressure), 6 runs (96 to 99 atoms): 1,954 to 3,458 s each on 16 vCPUs (AMD EPYC, Intel Xeon).", "r²SCAN+rVV10 relaxation in VASP, 6 runs (96 to 99 atoms): 832 to 2,189 s each on 16 vCPUs (AMD EPYC).", "r²SCAN response to a field in VASP, 4 runs (96 to 99 atoms): 1,171 to 2,481 s each on 16 vCPUs (AMD EPYC, Intel Xeon).", "r²SCAN+rVV10 force constants in VASP, 4 runs (96 to 99 atoms): 744 to 1,647 s each on 16 vCPUs (AMD EPYC).", "r²SCAN+rVV10 elastic constants in VASP, 6 runs (96 to 99 atoms): 1,375 to 2,469 s each on 16 vCPUs (AMD EPYC, Intel Xeon).", "HSE06 levels in VASP, 4 runs (96 to 99 atoms): 217 to 447 s each on 16 vCPUs (AMD EPYC, Intel Xeon).", "r²SCAN optical spectrum in VASP, 4 runs (96 to 99 atoms): 1,568 to 2,168 s each on 16 vCPUs (AMD EPYC)."]}